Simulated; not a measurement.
{"formula": "Ir3Te4Se2", "space_group": "C2/m", "property": "Mössbauer parameters", "of": {"nucleus": "193Ir"}, "method": {"name": "r²SCAN", "program": "dft", "known_error": "These runs use's own PAW data, which differ from the ground state's."}, "notes": ["Spin–orbit coupling is left out, which can move the gradients at and beside Ir and Te. In our tests it moved some heavy elements' by next to nothing, and Bi's in Bi₂Se₃ by over half."], "caution": "The crystal's structure or ground state is in some doubt; see the notes after the results.", "structure": {"cell": {"a": 19.446, "b": 3.95, "c": 5.412, "beta": 90.26}, "sites": [["Ir", "2a", 0, 0, 0], ["Ir", "4i", 0.3365, 0, 0.4919], ["Te", "4i", 0.1263, 0, 0.7971], ["Te", "4i", 0.4547, 0, 0.7166], ["Se", "4i", 0.2183, 0, 0.2827]], "relaxed_in": "r²SCAN", "starting_structure": "a calculated one from the Open Quantum Materials Database"}, "values": {"sites": {"Ir1": {"isomer_shift_mm_per_s": -0.65, "quadrupole_splitting_mm_per_s": 1.16, "Vzz_1e21_V_per_m2": 7.47, "asymmetry": 0.22, "Vzz_axis": "at 50° to its shortest bond (to Te)"}, "Ir2": {"isomer_shift_mm_per_s": -0.69, "quadrupole_splitting_mm_per_s": -1.83, "Vzz_1e21_V_per_m2": -11.4, "asymmetry": 0.47, "Vzz_axis": "along b"}}, "mean_isomer_shift_mm_per_s": -0.68}, "ground_state": {"method": "r²SCAN", "program": "dft", "energy_above_hull_meV_per_atom": 40, "magnetic_order": "none"}, "notes_on_the_results": {"notes": ["The parameters are for atoms at rest. Velocities are for the γ ray of 73 keV. The splitting has the sign of eQVzz, for the ground level's tabulated quadrupole moment Q of +751 mb (Stone, IAEA, INDC(NDS)-0833, 2021). A site's number counts its element's sites in the structure's order.", "By Löwdin's projections in the DFT code, Ir1's d orbitals hold 8.14 electrons, and dxy + dx²−y² − (dxz + dyz)/2 − dz² is +0.01, with z along the axis of Vzz; Ir2's d orbitals hold 8.04 electrons, and dxy + dx²−y² − (dxz + dyz)/2 − dz² is +0.01, with z along the axis of Vzz. These counts move charge from anions to cations, so they compare only between sites with like neighbours, and to about 0.03 electron. A positive imbalance makes Vzz more positive, but uneven p orbitals, which aren't counted, often outweigh it.", "The isomer shift is against Ir metal, from the density at the nucleus by a straight line that is fitted to the measured shifts of 7 sites. So few sites make the known error itself unsure, and five of them are complex ions, which we calculated in salts of our own choice.", "The remaining notes are on the crystal's structure and ground state.", "The crystal lies 40 meV per atom above another structure of this formula, one from OQMD in space group C2/m too but with its atoms arranged differently."]}, "run_times": {"this_property": ["r²SCAN single point with electric field gradients (9 atoms, 1,980 k-points): 41 s on 16 vCPUs (Intel Xeon).", "r²SCAN single point with electric field gradients on a coarser k-mesh as a check (9 atoms, 960 k-points): 1.8 min on 4 vCPUs (Intel Xeon).", "r²SCAN single point (9 atoms, 450 k-points): 45 s on 16 vCPUs (Intel Xeon).", "Together these used 30 vCPU-minutes."]}}